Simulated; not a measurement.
{"formula": "Ba2Al2O5", "space_group": "Imma", "property": "point defect", "of": {"defect": "Ti on Al's site", "site": ["Al", "4a", 0, 0, 0]}, "method": {"name": "r²SCAN supercell at one k-point, searched from several starting structures in PBEsol, relaxed in VASP, given its energies by single points in our DFT code, corrected for its size, and set against HSE06's band edges", "program": "VASP 6.6.1 for the supercells' structures, with our DFT code for their energies, our DFT code for the band edges and the permittivity, and pydefect 0.10.1 for the correction", "known_error": "Twenty-nine levels of Ti to Cu, nearly all in tetrahedral semiconductors, were 0.2 eV from measured ones on average, but both in gaps of over 3.5 eV were 0.8 too high; formation energies were 0.5 eV off for Schottky and Frenkel pairs, nearly all in halides, and a like calculation of neutral oxygen vacancies was 0.8 eV off. All those tests but the oxygen vacancies' had VASP's energies for the supercells, and not our DFT code's. The cells weren't relaxed again in our DFT code, which would usually change the energies only slightly. A capture's relaxation and emission peak are more sensitive to that."}, "notes": ["Charges from +1 to −1 were calculated, in a supercell of 90 atoms whose images lie 11.7 Å apart. There, at one mean-value k-point, away from Γ, VASP relaxed twelve defect structures with PBEsol, and then, with r²SCAN, the best at each charge that the defect held. A relaxation stops, often at its first step in the second functional, once it is predicted to gain under 4 meV more in the first or 8 meV in the second, and that gain is counted. One that runs out of steps may have up to 50 meV left. The size correction (after Kumagai and Oba) uses a static permittivity of 20 to 25 by axis. Of two sites it is on the one that is lowest at a charge of +1, by 1.41 eV in PBEsol. Its other charges were started only there, and on another site its levels may differ.", "Where Ti has a partly filled d or f shell, its levels are less sure, since r²SCAN misplaces such a shell.", "The remaining notes are on the crystal's structure and ground state.", "The gap in r²SCAN is typically 20 to 30% too narrow, by our tests."], "caution": "Some of these results are doubtful; see the notes after them.", "values": {"host_band_gap_eV": 4.16, "stable_charges": [1, 0, -1], "transition_levels": [{"charges": "+1/0", "above_valence_band_eV": 3.36, "below_conduction_band_eV": 0.8}, {"charges": "0/-1", "above_valence_band_eV": 4.14, "below_conduction_band_eV": 0.02}], "formation_energy_with_fermi_level_at_valence_band_top_eV": {"+1": -4.12, "0": -0.76, "-1": 3.38}, "formation_energy_with_fermi_level_in_mid_gap_eV": -2.04, "growth_for_these_energies": {"favours_the_defect": "most", "chemical_potentials_from_elements_at_0_K_eV": {"Ti": null, "Al": null}, "in_equilibrium_with": null}, "unpaired_electrons": {"+1": 0, "0": 1, "-1": 2}, "capture_of_a_carrier": {"charge_before": 0, "captures": "hole", "zero_phonon_line_eV": 3.36, "relaxation_energy_eV": 1.2, "mean_phonon_energy_meV": 62, "huang_rhys_factor": 19.4, "classical_barrier_to_nonradiative_capture_eV": 0.98, "emission_peak_if_radiative_eV": 2.16, "emission_width_at_300_K_eV": 0.7}}, "structure": {"cell": {"a": 5.687, "b": 14.811, "c": 5.812}, "sites": [["Ba", "8h", 0, 0.1184, 0.5072], ["Al", "4a", 0, 0, 0], ["Al", "4e", 0, 0.25, 0.0748], ["O", "4c", 0.25, 0.25, 0.25], ["O", "8g", 0.25, 0.0063, 0.25], ["O", "8h", 0, 0.1399, 0.9576]], "relaxed_in": "r²SCAN", "starting_structure": "a guess, made by putting other elements into a known structure and scaling its cell"}, "ground_state": {"method": "r²SCAN", "program": "our DFT code", "energy_above_hull_meV_per_atom": 141, "magnetic_order": "none"}, "notes_on_the_results": {"notes": ["The perfect crystal gains by a distortion that a defect or a carrier set off in another calculation, so it is probably unstable at 0 K, and these numbers are for the undistorted form.", "Its formation energy is below zero at every Fermi level, so either the crystal takes up this defect in bulk, or a competing phase that would limit it isn't listed.", "Aligned by the mean electrostatic potential, HSE06's valence-band top lies 0.81 eV below r²SCAN's, and its conduction-band bottom 0.21 eV above r²SCAN's, whose gap is 3.14 eV with the supercell's settings. Unless it is said below, a deep level stays put while those edges move, so its depth changes by that edge's shift.", "The formation energies and levels are from single points in our DFT code with r²SCAN, at the same k-point, on the structures that VASP relaxed: the perfect cell's and the defect's at charges of +1, 0 and −1. The elements' energies are our DFT code's too, as the chemical potentials are. The structures, the spins, the orbitals that decide which states count and the relaxation that follows a capture are VASP's. So are r²SCAN's own gap and band edges above.", "At a charge of +1, it has 6 O at 2.00 to 2.11 Å, where Al had 6 O at 2.04 to 2.09 Å. At a charge of 0, with one unpaired electron and 92% of the atoms' spin on one Ti, it has 6 O at 2.04 to 2.24 Å, where Al had 6 O at 2.04 to 2.09 Å. At a charge of −1, with two unpaired electrons and 67% of the atoms' spin on one Ti, it has 6 O at 2.01 to 2.27 Å, where Al had 6 O at 2.04 to 2.09 Å.", "These energies put the crystal 141 meV per atom above its competing phases of other formulas, so it is taken as level with them, which narrows the chemical potentials' range or fixes them.", "At a charge of 0 the defect can capture a hole from the valence-band top, which frees 3.36 eV. The atoms then move, by 2.2 amu^½ Å in mass-weighted distance, and give 1.20 eV to phonons, so the emission peaks at 2.16 eV. Of that relaxation, 0.41 eV is the correction for the cell's size, mostly for the ions' polarisation beyond it. The motion and its forces are only those within the cell. By the forces that set off that motion, the phonons' mean energy is 62 meV, and so the Huang–Rhys factor is 19. That makes the band 0.64 eV wide at half its height in the cold, and 0.70 eV at 300 K. The two states' parabolas cross 0.98 eV up, which is the classical barrier to capture without light. Any error in HSE06's gap passes into these energies. Stiff modes rule the phonons' mean energy, so the Huang–Rhys factor is a lower bound. This isn't the light of a transition within Ti's own d or f shells, which wasn't calculated. In our tests in GaN, this method's emission peaks were 0.15 to 0.9 eV too low.", "O₂ is taken as no richer than at 1000 K and 1 bar, and all else is at 0 K. No growth is in equilibrium with so unstable a crystal. Its own atoms' chemical potentials are on average 0.14 eV higher than those that are used, and one element's may be many times that, which would shift the formation energies, but not the levels.", "The level (0/−1) lies inside r²SCAN's own conduction band, and would leave the gap if it moved with that edge to HSE06's. The level (0/−1) lies so near the conduction-band bottom that the charge −1 may not be stable. Each charge's spin was chosen at a k-point that splits degenerate levels, and in PBEsol unless another came close there, so a higher one may be the true one. Only the nearest neighbours are listed, so longer bonds may be left out. HSE06 often makes so wide a gap too narrow, by a few tenths of an eV or, in the widest, by over 2 eV, so levels may lie further from one edge or both than is given, and one just inside the true gap may be missed. The edges' error also passes into the formation energies of charged states, and of those with a shallow or localised carrier.", "A further or more stable competing phase may rule out the chemical potentials that this study found for its formation energies, so those potentials aren't given. The formation energies themselves would hardly change.", "The remaining notes are on the crystal's structure and ground state.", "The crystal's relaxation began in space group Ima2 with 18 atoms in the primitive cell, and ended within 0.03 Å of the higher symmetry of space group Imma."]}, "run_times": {"this_property": ["Our DFT code, r²SCAN single point, 5 runs: from 5 s (18 atoms, 36 k-points) to 72 s (90 atoms, 1 k-point, spin-polarised) on 4 vCPUs, summing to 3.4 min.", "Our DFT code, HSE06 single point with band energies (18 atoms, 32 k-points, bands at 1 k-point): 53 s on 16 vCPUs (AMD EPYC).", "Our DFT code, r²SCAN single point with band energies (18 atoms, 75 k-points, bands at 4 k-points): 8 s on 4 vCPUs (AMD EPYC).", "Our DFT code, r²SCAN DFPT Γ-point phonons, permittivity and Born charges with their ground state (18 atoms, 36 k-points, further k-points of its own for the field's response): 25 s on 16 vCPUs (AMD EPYC).", "pydefect, finite-size charge corrections, 14 runs: 2 to 3 s each on 4 vCPUs, summing to 35 s.", "Its runs, timed or not, include those on the perfect crystal, and any on an element, but not those behind its hull of competing phases."]}}